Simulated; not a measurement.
{"formula": "SrAl2Ge2", "space_group": "P-3m1", "property": "vacancy", "of": {"defect": "Sr vacancy", "charge": 0}, "method": {"name": "r²SCAN supercell, relaxed in a fixed cell", "program": "dft", "known_error": "In 25 pure metals the vacancy's energy was 0.3 eV from the measured one on average and up to 1.1 eV off; no alloy or metallic compound was checked, and of magnetic compounds only two oxides, whose O vacancies were 0.3 and 0.9 eV too high."}, "notes": ["It is in a supercell of 50 atoms that repeats every 10.5 Å.", "Its cell was run without spin, so no moment was looked for. The defect shifts the Fermi level of so small a cell, so the energy can lie 0.5 eV above a lone defect's.", "In the compound the chemical potential of Sr is at most its element's, and wherever it is lower, the vacancy costs less by as much."], "caution": "The crystal's structure or ground state is in some doubt; see the notes after the results.", "values": {"formation_energy_with_its_atom_put_in_its_element_eV": 3.44, "the_same_with_no_atom_moved_eV": 3.57, "element_as": "fcc Sr (space group Fm-3m, ferromagnetic in r²SCAN, unlike the real metal; the moments lower that metal by about 8 meV per Sr atom)", "change_of_net_moment_muB": null}, "structure": {"cell": {"a": 4.226, "c": 7.472}, "sites": [["Sr", "1a", 0, 0, 0], ["Al", "2d", "1/3", "2/3", 0.3762], ["Ge", "2d", "1/3", "2/3", 0.7265]], "relaxed_in": "r²SCAN", "starting_structure": "a calculated one from the Materials Project"}, "ground_state": {"method": "r²SCAN", "program": "dft", "energy_above_hull_meV_per_atom": 0, "magnetic_order": "none"}, "notes_on_the_results": {"notes": ["Relaxing moves the nearest atoms: 6 Ge by 0.03 Å inwards on average; 6 Al by 0.01 Å inwards.", "A learned potential (PET-OMat) gave DFT its first guess, and found no other low minimum by pushing the atoms around this vacancy.", "The remaining notes are on the crystal's structure and ground state.", "Learned potentials relaxed some other structures of this formula and put them higher, and DFT didn't calculate them, so one may still be lower.", "The ground state's bands, in r²SCAN, touch or overlap only slightly, and that functional can close a real gap."]}, "run_times": {"this_property": ["The learned potential PET-OMat, relaxations of a supercell with a vacancy (49 atoms, 1 defect position): 27 s on 16 vCPUs (AMD EPYC).", "r²SCAN relaxation in a fixed cell, 2 runs (18 k-points, 4 steps): 21 s (50 atoms) and 26 s (49 atoms) on 16 vCPUs (AMD EPYC).", "r²SCAN single point, 3 runs: from 22 s (5 atoms, 1,500 k-points) to 2.0 min (49 atoms, 150 k-points) on 16 vCPUs (AMD EPYC), summing to 2.8 min.", "r²SCAN single point (5 atoms, 180 k-points): 12 s on 4 vCPUs (AMD EPYC).", "Together these used 65 vCPU-minutes.", "Its runs, timed or not, include those on the perfect crystal, but not any shared ones behind its element's energy."]}}